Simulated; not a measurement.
{"formula": "LaFeIn5", "space_group": "P4/mmm", "property": "Bader charges", "method": {"name": "r²SCAN, with Bader's analysis of the density", "program": "our DFT code", "known_error": "In our tests on over 100 crystals, our DFT code's and VASP's mean charges of an element differed by 0.01 e in the median, and by about 0.3 e at most, in perchlorates, where our DFT code's match a calculation with all the electrons."}, "notes": ["Sites are numbered by element in the order of the structure's list, and are given only where an element's atoms differ by 0.05 e or more.", "A Bader charge is not an oxidation state: in a salt it's usually smaller, and in an alloy it also counts how the atoms share the space.", "Our own script averages the atoms' charges, and gives any maximum of the density on a bond between two like atoms of a non-metal or metalloid to those atoms.", "Electrons between the atoms, as in an electride, count as an atom's unless the density has a maximum there.", "The remaining notes are on the crystal's structure and ground state.", "r²SCAN puts the magnetic metals Cr, Fe and Co too low in energy beside many of their compounds, so one that has been made can seem unstable, most of all where that element is among its competing phases.", "r²SCAN can give a metal moments that are too large, or that the real one lacks, and can choose the wrong order."], "structure": {"cell": {"a": 4.702, "c": 7.73}, "sites": [["La", "1a", 0, 0, 0], ["Fe", "1b", 0, 0, 0.5], ["In", "1c", 0.5, 0.5, 0], ["In", "4i", 0, 0.5, 0.3094]], "relaxed_in": "r²SCAN", "starting_structure": "a calculated one from the Alexandria database"}, "values": {"mean_charges_e": {"La": 1.24, "Fe": -0.08, "In": -0.23}, "charges_of_unlike_sites_e": {"In1": -0.41, "In2": -0.19}, "mean_basin_volumes_Å3": {"La": 23.2, "Fe": 16.1, "In": 26.3}}, "ground_state": {"method": "r²SCAN", "program": "our DFT code", "energy_above_hull_meV_per_atom": 39, "magnetic_order": "antiferromagnetic"}, "run_times": {"this_property": ["Our DFT code, r²SCAN single point with Bader charges (14 atoms, 256 k-points, spin-polarised): 23 s on 16 vCPUs (AMD EPYC)."]}}